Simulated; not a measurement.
{"material": "amorphous Zn₆₅Ga₃₅ oxide", "nominal_atomic_percent": {"Ga": 16.09, "O": 54.02, "Zn": 29.89}, "how_its_cells_were_made": "The learned potential PET-MAD-S 1.6 cooled 6 melts of about 100 atoms (starting temperature 2800 to 3100 K) at 62 to 200 K/ps, with its pressure corrected to DFT's, to 45% of their starting temperature, and then to 300 K in a few ps. VASP, in r²SCAN+rVV10 without spin, then relaxed each glass's atoms and volume at 0 K. Springs kept the hot anions from pairing. So fast a quench leaves more disorder than a real glass has, and the composition may really crystallise or unmix.", "cell": "Number 6 of 6. One cell's values scatter about the glass's.", "atoms_in_the_cell": {"Ga": 16, "O": 54, "Zn": 30}, "structure": {"method": "A learned potential's quench, last relaxed in r²SCAN+rVV10 by our DFT code.", "cubic_cell_side_angstrom": 10.866, "positions_angstrom": {"Ga": [[7.3, 3.7, 7.11], [9.92, 8.68, 9.05], [2.22, 8.41, 10.75], [4.69, 9.2, 8.36], [1.65, 0.2, 1.62], [7.27, 10.2, 9.48], [0.39, 1.07, 9.78], [6.46, 10.18, 6.5], [10.64, 6.19, 3.83], [1.53, 8.69, 3.44], [9.26, 10.66, 1.14], [3.66, 5.58, 10.08], [2.31, 5.98, 1.7], [5.29, 3.21, 9.28], [3.18, 10.19, 5.59], [9.59, 3.48, 5.03]], "O": [[9.96, 7.89, 7.41], [0.98, 3.04, 6.91], [3.0, 8.6, 8.83], [5.49, 9.89, 9.86], [3.19, 1.07, 4.96], [7.48, 0.12, 7.82], [3.25, 8.97, 4.18], [7.5, 5.5, 6.85], [8.8, 0.66, 2.73], [0.72, 5.67, 0.46], [3.35, 7.04, 0.26], [5.13, 5.05, 9.2], [10.44, 5.2, 8.22], [5.26, 10.61, 2.48], [10.81, 2.35, 4.13], [1.2, 2.86, 10.19], [1.16, 5.2, 3.07], [0.49, 7.97, 10.06], [7.96, 0.44, 10.83], [4.53, 10.44, 6.88], [2.56, 1.72, 2.0], [1.84, 6.38, 5.78], [2.46, 5.6, 8.61], [8.37, 3.54, 3.66], [1.49, 7.82, 1.82], [4.82, 2.42, 10.84], [4.36, 6.57, 6.61], [6.03, 8.17, 1.57], [9.36, 8.89, 1.38], [6.35, 4.88, 2.3], [0.94, 10.43, 3.19], [5.94, 7.42, 4.43], [3.36, 4.55, 0.81], [0.05, 0.57, 0.69], [4.09, 2.89, 7.88], [0.08, 7.95, 4.29], [8.88, 2.84, 6.59], [3.17, 3.74, 5.44], [10.14, 5.22, 5.35], [6.05, 3.27, 5.85], [5.57, 2.36, 3.04], [2.06, 0.78, 9.03], [3.65, 6.21, 3.1], [2.8, 9.98, 0.64], [7.06, 3.02, 8.83], [10.61, 10.34, 8.77], [10.03, 10.67, 5.88], [8.22, 8.62, 9.77], [9.74, 1.86, 9.04], [6.21, 8.57, 7.43], [1.83, 9.29, 6.46], [6.74, 10.49, 4.77], [9.12, 3.39, 0.83], [9.41, 6.28, 2.42]], "Zn": [[10.22, 3.35, 8.02], [2.58, 5.11, 4.35], [5.91, 9.12, 3.56], [8.23, 2.3, 10.22], [10.54, 7.33, 1.18], [0.97, 5.01, 6.69], [0.01, 3.95, 0.34], [1.66, 10.04, 8.18], [4.42, 2.27, 5.97], [6.43, 3.77, 4.05], [2.87, 2.67, 0.34], [0.75, 6.07, 9.44], [4.04, 1.15, 3.08], [3.91, 4.79, 7.17], [2.24, 2.54, 8.3], [7.69, 8.22, 0.79], [4.83, 9.74, 0.83], [1.67, 2.44, 5.1], [10.75, 8.9, 5.98], [6.27, 6.9, 6.38], [9.23, 6.21, 7.02], [5.5, 6.59, 2.57], [6.84, 0.84, 3.19], [3.97, 7.23, 4.81], [2.6, 7.32, 7.29], [8.26, 4.85, 2.08], [9.34, 0.66, 7.41], [9.57, 2.45, 2.48], [5.16, 3.58, 1.48], [10.25, 0.33, 4.13]]}}, "density": {"method": "The volume that VASP's r²SCAN+rVV10 gave after the learned potential's quench.", "known_error": "It was 4% from the measured density (root mean square) in 45 oxide glasses and dense films.", "g_per_cm3": 5.1}, "thermal_conductivity": {"method": "Calculated by the harmonic theory of Allen and Feldman, in r²SCAN+rVV10 without spin, by our plane-wave PAW DFT code. That relaxed the cell's atoms again at its volume, to 0.003 eV/Å, and found its force constants by perturbation theory, at 500 eV and Γ. They were interpolated to 4×4×4 wavevectors, with the long-ranged forces of the Born charges. A mode's diffusivity sums its couplings to the others by the heat flux, and we gave that sum's delta function a Gaussian's standard deviation of 0.96 meV, which is four spacings of the lower half of the modes. The modes have Bose–Einstein statistics, and the structure is frozen at every temperature. Anharmonicity, the long free paths of sound waves, any electrons' heat and a film's interfaces are left out.", "known_error": "It usually reads low, and it failed its check on films. For about 55 bulk oxide glasses at room temperature, it gave a median 0.8 of the measured value, and 0.65 to 1.1 for eight in ten. About a quarter of those were measured as diffusivities, which we multiplied by our own heat capacities. For 19 oxide and nitride films the median was 0.8 too, but that range was 0.5 to 1.6, and it predicted the changes between one laboratory's films no better than assuming none. In–Zn and In–Ga–Zn oxides read 0.45 to 0.75, and no oxide of Hf or Zr could be checked. Other temperatures are nearly unchecked, and the cold values can be much lower still, as Si₃N₄'s was at 100 K.", "at_300_k_w_per_m_k": 0.686, "along_x_y_and_z_at_300_k_w_per_m_k": [0.671, 0.643, 0.744], "by_temperature_w_per_m_k": {"100 K": 0.413, "150 K": 0.525, "200 K": 0.6, "250 K": 0.651, "300 K": 0.686, "400 K": 0.729, "500 K": 0.753, "600 K": 0.767}}, "dielectric_response": {"method": "Perturbation theory in r²SCAN+rVV10 by our DFT code, on a shifted 2×2×2 mesh, with the ions' part from the harmonic modes at Γ. One soft mode can dominate that part in a cell.", "known_error": "These weren't themselves checked against measurements. In 356 oxide cells both constants were a median 2% above those of a method in VASP, whose static constant erred by about 25% against measured oxides. That one was 1.6 to 1.8 times too high for five of nine films with much La or Zr, and only 0.4 to 0.6 of the four highest measured constants, those of Nb₂O₅, SrTa₂O₆, LaLuO₃ and a bismuth borate.", "electronic_dielectric_constant": 3.75, "static_dielectric_constant": 11.2, "mean_born_charges_e": {"Ga": 2.78, "O": -1.96, "Zn": 2.04}}, "notes_on_the_results": {"remarks": ["1 of the 6 melts showed Bragg peaks at first, and ended amorphous only when cooled again, faster."]}, "run_times": ["r²SCAN+rVV10 relaxation, perturbation theory with a field and Allen–Feldman sums in our DFT code (100 atoms): 716 s on 16 vCPUs (AMD EPYC)."]}